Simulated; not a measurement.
{"formula": "Ti2ZnSb3", "space_group": "P-4m2", "property": "plasma frequency and Fermi velocity", "method": {"name": "r²SCAN", "program": "The DFT code and BoltzTraP2 26.3.1", "known_error": "In our tests on 28 metals, its plasma frequencies missed the measured ones by 13% in the median and were mostly too high, most of all in the magnets Fe and FeSn, at 1.7 and 2.6 times the measured."}, "notes": ["BoltzTraP2 interpolated the bands from 978 irreducible k-points. The sums over the Fermi surface are at 300 K, without spin–orbit coupling, averaged over magnetic domains. The plasma frequency is Drude's, unscreened. All electrons are taken to have one mean free path λ, which isn't calculated. Correlations that make electrons heavier are left out.", "These are the figures of the magnetic order that is given, and can change much with that order."], "caution": "The crystal's structure or ground state is in some doubt; see the notes after the results.", "structure": {"cell": {"a": 3.826, "c": 8.281}, "sites": [["Ti", "2g", 0, 0.5, 0.2637], ["Zn", "1a", 0, 0, 0], ["Sb", "1b", 0.5, 0.5, 0], ["Sb", "2g", 0, 0.5, 0.6248]], "relaxed_in": "r²SCAN", "starting_structure": "a calculated one, made by putting other elements into a structure from the Materials Project or the Crystallography Open Database and relaxing it with the learned potential PET-OMat"}, "values": {"plasma_frequency_eV": 3.0, "rms_fermi_velocity_1e5_m_per_s": 3.6, "resistivity_times_mean_free_path_1e-16_ohm_m2": 20.9, "lowest_plasma_frequency_eV": 1.82, "highest_plasma_frequency_eV": 3.44, "resistivity_times_mean_free_path_along_best_axis_1e-16_ohm_m2": 16.3, "resistivity_times_mean_free_path_along_worst_axis_1e-16_ohm_m2": 48.6}, "ground_state": {"method": "r²SCAN", "program": "dft", "energy_above_hull_meV_per_atom": 41, "magnetic_order": "antiferromagnetic", "kind_of_order_is_decided_in_this_method": false}, "notes_on_the_results": {"notes": ["The plasma frequency is 3.44 eV in the ab plane and 1.82 along c, with a root mean square of 3.00. On their own k-mesh, these sums have 0.54 states per eV and atom at the Fermi level.", "The resistivity times λ is 16.3 × 10⁻¹⁶ Ω m² in the ab plane and 48.6 along c, with a harmonic mean of 20.9.", "The remaining notes are on the crystal's structure and ground state.", "The magnetic order is undecided, since the lowest states are too close to rank with confidence. DFT often gives a metal weak moments that the real one lacks, so this one's may not be real."]}, "run_times": {"this_property": ["r²SCAN single point with band energies, 8 runs (12 atoms, 384 k-points, spin-polarised): from 44 s (bands at 65 k-points) to 1.8 min (bands at 320 k-points) on 16 vCPUs, summing to 10 min.", "BoltzTraP2, band interpolation and Boltzmann transport, 4 runs (12 atoms, 16 bands): from 6 s (65 irreducible k-points) to 14 s (978 irreducible k-points) on 4 vCPUs (AMD EPYC), summing to 32 s.", "Together these used 2.8 vCPU-hours."]}}